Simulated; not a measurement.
{"formula": "YZnPO", "space_group": "R-3m", "property": "point defect", "of": {"defect": "Li on Zn's site"}, "method": {"name": "HSE06 supercell at one k-point, with the atoms held where r²SCAN left them after a search in PBEsol, and corrected for its size", "program": "VASP 6.6.1, with our DFT code for the band gap and the permittivities, and pydefect 0.10.1 for the correction", "known_error": "Only two deep acceptors' levels were checked, which were 0.06 and 0.13 eV deeper than measured."}, "notes": ["Charges from +1 to −1 were calculated, in a supercell of 56 atoms whose images lie 10.3 Å apart. There, at one mean-value k-point, away from Γ, VASP relaxed eight defect structures with PBEsol, and then, with r²SCAN, the best at each charge that the defect held. A relaxation stops, often at its first step in the second functional, once it is predicted to gain under 4 meV more in the first or 8 meV in the second, and that gain is counted. One that runs out of steps may have up to 50 meV left. The size correction (after Kumagai and Oba) uses a static permittivity of 16 to 21 by axis.", "Only the nearest neighbours are listed, so longer bonds may be left out.", "A shallow level's depth isn't the hybrid's own, since the model takes its mass and permittivity from the study in r²SCAN.", "The remaining notes are on the crystal's structure and ground state.", "The gap in r²SCAN is typically 20 to 30% too narrow, by our tests."], "caution": "Some of these results are doubtful; see the notes after them.", "values": {"host_band_gap_eV": 2.04, "stable_charges": [0, -1], "transition_levels": [{"charges": "0/-1", "above_valence_band_eV": 0.02, "below_conduction_band_eV": 2.02, "kind": "shallow acceptor"}]}, "structure": {"cell": {"a": 3.875, "c": 30.299}, "sites": [["Y", "6c", 0, 0, 0.1203], ["Zn", "6c", 0, 0, 0.3037], ["P", "6c", 0, 0, 0.3877], ["O", "6c", 0, 0, 0.1945]], "relaxed_in": "r²SCAN", "starting_structure": "a calculated one from the Materials Project"}, "ground_state": {"method": "r²SCAN", "program": "our DFT code", "energy_above_hull_meV_per_atom": 0, "magnetic_order": "none"}, "notes_on_the_results": {"notes": ["VASP then ran HSE06 on two of the defect's structures and on the perfect cell, with the atoms held. Those are the states that were stable in r²SCAN or might become so, and the hybrid hasn't tested any other charge. The valence-band top is the perfect cell's highest level, moved by r²SCAN's step from its k-point to the true top, and the gap of 2.0 eV is HSE06's by our DFT code.", "As the Fermi level rises through the gap, the defect's charge goes from 0 to −1. (0/−1) is shallow: no deeper state of its hole was found, and a hydrogen-like model with a calculated band mass of 0.53 free-electron masses binds it by roughly 0.023 eV. No positive state was found to be stable in the gap.", "Counting from the valence-band top, the study from r²SCAN's energies, in the same gap, has (0/−1) shallow, about 0.023 eV from the valence-band top by a hydrogen-like model.", "At a charge of −1, it has 4 P at 2.39 to 2.54 Å and 3 Zn at 2.77 Å, where Zn had 4 P at 2.36 to 2.54 Å and 3 Zn at 2.87 Å.", "In HSE06 some of the charge is in a band at a charge of 0, so that state is left out.", "These further numbers aren't settled. A state at a charge of 0 isn't counted, since some of the charge is in a band. If it is counted, then by HSE06's own states, at 0 and −1, (0/−1) lies 0.10 eV above the valence-band top. The energy of so spread a hole depends on the cell. At its one k-point, the perfect crystal's highest filled level lies 0.23 eV below the valence-band top, and the hole gains up to 0.14 eV by exchange with itself.", "The remaining notes are on the crystal's structure and ground state.", "Learned potentials relaxed some other structures of this formula and put them higher, and DFT didn't calculate them, so one may still be lower."]}, "run_times": {"this_property": ["Our DFT code, r²SCAN single point (8 atoms, 100 k-points): 6 s on 4 vCPUs (AMD EPYC).", "Our DFT code, HSE06 single point with band energies (8 atoms, 100 k-points, bands at 2 k-points): 32 s on 16 vCPUs (AMD EPYC).", "Our DFT code, r²SCAN single point with band energies (8 atoms, 169 k-points, bands at 4 k-points): 7 s on 4 vCPUs (AMD EPYC).", "Our DFT code, r²SCAN DFPT Γ-point phonons, permittivity and Born charges with their ground state (8 atoms, 121 k-points, further k-points of its own for the field's response): 25 s on 16 vCPUs (AMD EPYC).", "pydefect, finite-size charge corrections, 8 runs: 2 to 3 s each on 4 vCPUs (AMD EPYC), summing to 23 s.", "Its runs, timed or not, include those on the perfect crystal, and the semilocal search for the defect's structures."]}}